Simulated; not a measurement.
{"formula": "Sr3SnN", "space_group": "C2/m", "property": "relaxed structure and formation energy", "method": {"name": "r²SCAN+rVV10", "program": "dft"}, "notes": ["A learned potential took the relaxation's first steps, and DFT finished it. No distortion of lower symmetry was looked for, except any that an order of spins or orbitals brings, so the crystal may be unstable against one.", "The values with spin–orbit coupling rest on a further run, with no atom moved. All the others leave it out.", "The hull is built from a list of measured and predicted phases of these elements, in the same method. Most of those were relaxed by a learned potential and then loosely by DFT, which in a few left the potential's cell as it was.", "A label such as Sr1 counts that element's sites, in the structure's order.", "The formation energy is relative to fcc Sr (ferromagnetic in r²SCAN+rVV10, unlike the real metal; the moments lower that metal by about 8 meV per Sr atom), grey Sn and N₂ molecules."], "caution": "Some of these results are doubtful; see the notes after them.", "structure": {"cell": {"a": 11.989, "b": 7.824, "c": 6.568, "beta": 104.53}, "sites": [["Sr", "4i", 0.1628, 0, 0.3248], ["Sr", "8j", 0.0847, 0.2154, 0.7895], ["Sn", "4i", 0.3627, 0, 0.7989], ["N", "2a", 0, 0, 0], ["N", "2c", 0, 0, 0.5]], "relaxed_in": "r²SCAN+rVV10", "before_relaxation": {"source": "a calculated one from the Open Quantum Materials Database", "space_group": "C2/m", "cell": {"a": 12.249, "b": 7.748, "c": 6.585, "beta": 103.63}, "sites": [["Sr", "4i", 0.1598, 0, 0.3192], ["Sr", "8j", 0.0838, 0.2202, 0.7869], ["Sn", "4i", 0.3584, 0, 0.7852], ["N", "2a", 0, 0, 0], ["N", "2c", 0, 0, 0.5]]}}, "values": {"formation_energy_eV_per_atom": -0.804, "energy_above_hull_meV_per_atom": 23, "cohesive_energy_eV_per_atom": 3.62, "band_gap_eV": 0.32, "gap_is_direct": false, "least_direct_gap_eV": 0.56, "density_g_per_cm3": 4.41, "volume_Å3_per_atom": 29.82, "magnetic_order": "none", "formation_energy_with_spin_orbit_eV_per_atom": -0.805, "band_gap_with_spin_orbit_eV": 0.27, "least_direct_gap_with_spin_orbit_eV": 0.51, "dimensions_of_bonding": 3, "is_polar": false, "nearest_neighbours_Å": {"Sr–N": 2.5, "Sr–Sn": 3.42}, "neighbours": {"Sr1": "2 N at 2.50 Å (82° apart), 8 Sr (2 at 3.33, 4 at 3.80 and 2 at 3.98 Å) and 3 Sn (1 at 3.42 and 2 at 3.99 Å) [1 more Sn at 4.67 Å]", "Sr2": "2 N at 2.55 Å (80° apart), 2 Sr at 3.33 and 3.37 Å and 3 Sn (1 at 3.44, 1 at 3.48 and 1 at 3.72 Å)", "Sn": "9 Sr at 3.42 to 3.99 Å and 1 Sn at 3.67 Å [3 more Sr at 4.64 to 4.67 Å]", "N1": "6 Sr (2 at 2.50 and 4 at 2.55 Å) [NSr₆ octahedron, angles 82 to 98°]", "N2": "6 Sr (2 at 2.50 and 4 at 2.55 Å) [NSr₆ octahedron, angles 82 to 98°]"}, "lowest_mixture_of_other_formulas": [{"formula": "Sr7Sn3N2", "space_group": "Pmna", "share_of_atoms": 0.8, "formation_energy_eV_per_atom": -0.853, "structure_is_from": "OQMD"}, {"formula": "Sr2N", "space_group": "R-3m", "share_of_atoms": 0.2, "formation_energy_eV_per_atom": -0.724, "structure_is_from": "the Materials Project"}], "energy_above_that_mixture_meV_per_atom": 23}, "notes_on_the_results": {"notes": ["With a gap as narrow as this crystal's, r²SCAN+rVV10 can put the wrong valley lowest, as it does in Ge.", "Another structure of this formula, one from OQMD in space group Pm-3m, lies 12 meV per atom below the crystal. That structure has a formation energy of −0.816 eV per atom and 28.5 Å³ per atom, and is listed with 5 atoms in its primitive cell. On its own mesh of k-points, that structure's gap is zero in r²SCAN+rVV10.", "No moments survive from a start with parallel spins.", "The band gap is indirect, from Γ to a point near k = (0.43, 0, 0.17). The least direct gap lies at a point near k = (0.4, 0, 0.18). Here k is in the reciprocal axes of the conventional cell.", "In r²SCAN+rVV10, a gap as narrow as this crystal's is often half the real one, or less."], "on_the_method": {"known_error": "On compounds with a large volume per atom in our tests, it missed measured formation enthalpies by 0.06 eV per atom and volumes by 1.7% on average. Its competing phases and elements may have used any of our builds. Put on one zero, their energies agreed within 0.13 meV per atom in nine of ten, but about one magnetic run in fifty ended in another state."}}, "run_times": {"relaxation_and_ground_state": ["The learned potential PET-MAD, first guess at the structure, which DFT may not use (10 atoms): 20 s on 4 vCPUs (Intel Xeon).", "r²SCAN+rVV10 single point, 2 runs (10 atoms): 15 s (48 k-points) and 27 s (30 k-points, spin-polarised) on 4 vCPUs (Intel Xeon).", "r²SCAN+rVV10 single point (10 atoms, 144 k-points): 9 s on 16 vCPUs (Intel Xeon).", "r²SCAN+rVV10 relaxation (10 atoms, 64 k-points, 6 steps): 16 s on 16 vCPUs (Intel Xeon).", "r²SCAN+rVV10 single point with band energies, 2 runs (10 atoms, 72 k-points): 11 s (bands at 30 k-points) and 15 s (bands at 133 k-points) on 16 vCPUs (Intel Xeon).", "r²SCAN+rVV10 single point with band energies, 2 runs (10 atoms, 72 k-points): 21 s (bands at 11 k-points) and 34 s (bands at 17 k-points) on 4 vCPUs (Intel Xeon).", "r²SCAN+rVV10+SOC single point with band energies (10 atoms, 48 k-points, bands at 13 k-points): 18 s on 16 vCPUs (Intel Xeon).", "Together these used 26 vCPU-minutes."]}}